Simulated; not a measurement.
{"material": "amorphous SiO₂/largely crystalline HfO₂ with an oxide layer of 50% Ca and 50% La, at 3.6×10¹⁴ cations/cm²", "family": "thinner and thicker dipole layers between amorphous silica and largely crystalline hafnia", "design": {"dopant": "Ca", "codopant": "La", "share": 50, "cations": 4}, "added_cations_1e14_per_cm2": {"Ca": 1.81, "La": 1.81}, "method": "Learned potentials made this structure. NEP89 quenched the two films, and PET-MAD relaxed them, and then, with every mass set to 25 u, melted the middle of the stack at 5000 K, held it at 3200 K for 4.5 ps, cooled it to 1400 K in 9 ps and then to 100 K, and relaxed it. r²SCAN at 500 eV (PAW, Γ point, dipole correction) then relaxed it for up to 12 steps, towards 0.12 eV/Å. Atoms tagged 0 stayed where the potentials put them, and those tagged 2 moved as one body. The undoped stacks' and crystalline oxides' values were calculated beforehand in the DFT code, with the same PAW files. A threshold shift is the vacuum step of a blank, which is the same stack with a layer of HfO₂, less this stack's. The blank's layer has as many cations as this one. What HSE06 adds to the blank is taken from a blank with eight. No cell was tested for whether bonds still join the silica to the hafnia.", "check_against_measurements": "At this dose the method failed its check. With La, Al and Y, mean shifts from the blank were 0.165 V off, where predicting no shift gives 0.166, though the three came out in the measured order. From the stack with no layer, which wasn't the check's zero, they were 0.05 V off. The measured values were interpolated or scaled from other doses, and the other elements and quantities are unchecked at this one. No measured shift was compared for Ca. Measured with La alone, in other stacks: −55 mV for each 10¹⁴/cm² (Suarez-Segovia et al., IEEE Electron Device Letters), and −0.35 V from a cap of unknown dose (Sato et al., VLSI Symposium 2008).", "limits": "There is no silicon channel, gate metal or fixed charge, and the layer was put at the interface by hand. The potentials have no explicit long-range electrostatics. PET-MAD's energies favour large dipoles more than r²SCAN's do, so it probably exaggerates differences between layers. The slab's free faces can set its gap. The melt's height is fixed by an assumed volume for each oxide, which the added thickness mostly repeats.", "note": "This is one small glass. Its step scatters from glass to glass by 0.6 to 1.2 V, depending on the layer, so only the mean of many is a prediction. A state's shares are as the DFT code divides it among the atoms, and another division would give other shares.", "zero_of_the_shifts": "The blank only adds HfO₂ to HfO₂, which should shift nothing, yet its vacuum step lies 0.21 ± 0.05 V from that of the stack with no layer, for an unknown cause. So the zero of these shifts is unsure by about that much, and those from the blank were mostly more negative than the measured ones.", "threshold_shift_of_all_cells_V": {"mean": -0.35, "standard_error": 0.078, "cells": 127, "mean_from_the_stack_with_no_layer": -0.136}, "r2SCAN": {"vacuum_step_hafnia_less_silica_eV": -1.085, "slab_gap_eV": 3.663, "highest_filled_state_shares": {"Si": 0.0, "O": 0.94, "Hf": 0.04, "La": 0.0, "Ca": 0.01}, "lowest_empty_state_shares": {"Si": 0.0, "O": 0.41, "Hf": 0.57, "La": 0.02, "Ca": 0.0}, "threshold_shift_V": 0.419, "largest_force_left_eV_per_angstrom": 0.107, "dopants": {"Ca": {"effective_coordination_number": 5.18, "oxygen_bond_angstrom": 2.352, "share_of_its_oxygens_on_Si": 0.83, "share_of_its_oxygens_on_Hf": 0.67}, "La": {"effective_coordination_number": 5.2, "oxygen_bond_angstrom": 2.409, "share_of_its_oxygens_on_Si": 0.55, "share_of_its_oxygens_on_Hf": 0.73}}, "Si_O_Si_bridges": 40, "oxygens_on_one_Si": 16, "O_O_bonds": 0}, "structure_from_the_learned_potentials": {"cell_angstrom": [10.5, 10.5, 28.0], "elements": "Si O Si O O O O O O Si O O Si O O O Si O O O Si O O O Si O O O O O Si O Si Si Si Si Si Si O O O O O Si Si O O O Si O O Si O Si Si O O Si O Si O O O O Si O O O O O Si O O O O Hf O O O O Hf O O Hf O Hf Hf O O O O O Hf O Hf O Hf O Hf Hf Hf O Hf O Hf O Hf O Hf O O Hf O O Hf O Hf O O O O O O Hf Hf Hf Hf O O O O Hf O O O O O O O O O Hf O O La O La Ca O O O Ca O", "tags": "110101100111101110000000111110101111000111001001001010011001101110010001122221121222121211112112111212122211222112112211121112211222222211112212111111111", "positions_angstrom": [[2.613, 3.068, 16.195], [1.677, 3.963, 15.204], [9.562, 9.841, 6.605], [0.281, 8.217, 12.492], [8.583, 8.67, 5.997], [7.834, 4.232, 11.62], [9.239, 3.441, 14.782], [3.155, 3.699, 8.16], [9.185, 4.072, 5.9], [4.007, 5.956, 11.57], [1.457, 1.161, 12.19], [9.839, 10.286, 11.339], [7.642, 7.694, 9.815], [2.905, 9.26, 7.892], [4.117, 9.067, 10.075], [5.928, 3.71, 9.847], [2.687, 9.522, 9.488], [1.441, 1.63, 7.595], [7.373, 2.01, 6.079], [2.531, 6.176, 7.61], [7.741, 3.559, 6.531], [5.068, 5.57, 7.889], [2.299, 7.861, 5.669], [6.284, 1.317, 8.351], [10.36, 1.007, 12.36], [1.536, 2.845, 9.956], [7.152, 6.18, 10.112], [3.705, 2.227, 11.645], [9.737, 2.416, 11.874], [8.574, 0.166, 7.622], [10.295, 7.805, 14.01], [7.752, 3.458, 8.187], [5.138, 8.839, 11.296], [6.866, 2.565, 9.207], [6.002, 9.874, 15.687], [8.155, 2.668, 11.798], [7.122, 0.737, 7.094], [2.515, 6.272, 5.992], [0.587, 4.054, 7.615], [2.567, 0.565, 9.87], [7.39, 1.976, 13.049], [3.552, 5.711, 10.006], [2.121, 0.061, 5.691], [1.067, 1.28, 6.026], [6.56, 4.856, 10.838], [4.037, 5.784, 5.515], [10.129, 0.573, 5.692], [1.325, 8.799, 10.116], [3.575, 5.255, 8.444], [0.416, 9.106, 7.116], [5.343, 5.059, 11.856], [7.108, 8.424, 6.696], [4.032, 2.826, 15.42], [5.492, 5.781, 6.329], [1.964, 9.177, 6.566], [9.2, 8.0, 10.273], [4.626, 7.437, 11.88], [1.657, 3.068, 8.332], [7.347, 8.009, 8.255], [2.365, 1.78, 10.919], [6.727, 8.664, 10.765], [6.373, 9.893, 6.536], [5.383, 10.027, 12.345], [2.87, 5.612, 12.614], [10.46, 8.785, 11.001], [0.985, 2.749, 5.317], [1.237, 5.369, 5.444], [7.648, 1.885, 10.449], [6.233, 7.219, 6.063], [6.572, 4.59, 6.003], [0.334, 4.105, 6.014], [0.363, 8.728, 15.243], [0.388, 9.878, 18.486], [2.299, 8.149, 20.862], [0.536, 3.215, 22.677], [4.048, 7.035, 21.149], [5.794, 5.628, 20.663], [2.887, 8.06, 14.33], [6.133, 8.295, 15.45], [7.552, 0.408, 22.614], [8.387, 1.69, 15.109], [4.044, 3.219, 22.676], [0.543, 0.406, 22.62], [4.042, 1.784, 21.151], [2.497, 9.5, 17.235], [0.548, 7.032, 21.156], [9.194, 6.131, 18.324], [7.54, 3.218, 22.673], [7.967, 4.446, 18.613], [10.381, 4.396, 17.64], [1.712, 6.489, 16.693], [4.658, 0.084, 15.153], [9.291, 4.368, 22.25], [2.0, 1.593, 16.546], [6.058, 5.454, 18.64], [2.287, 0.372, 20.665], [0.84, 8.324, 17.209], [6.618, 2.395, 15.995], [9.31, 2.835, 18.434], [2.29, 4.367, 22.25], [5.543, 4.297, 15.782], [5.792, 2.9, 20.855], [7.341, 6.75, 15.19], [4.041, 5.659, 22.617], [0.538, 1.782, 21.148], [4.054, 8.467, 22.677], [2.578, 6.243, 14.502], [0.623, 6.801, 18.975], [5.793, 4.369, 22.244], [7.548, 8.468, 22.675], [5.799, 8.152, 20.854], [10.365, 4.748, 15.567], [4.056, 5.49, 15.5], [9.291, 5.628, 20.67], [2.348, 5.606, 18.408], [7.514, 1.757, 19.012], [9.301, 9.62, 22.246], [9.302, 8.15, 20.862], [5.405, 3.736, 17.861], [6.688, 5.118, 14.375], [2.699, 3.865, 17.624], [0.553, 8.465, 22.683], [7.488, 6.982, 19.076], [5.787, 1.729, 17.927], [2.059, 0.624, 18.352], [7.544, 1.784, 21.144], [5.801, 9.617, 22.246], [0.517, 1.955, 19.07], [9.148, 1.483, 16.969], [5.796, 0.375, 20.663], [7.539, 5.66, 22.622], [7.548, 7.035, 21.15], [4.045, 0.408, 22.619], [2.289, 2.896, 20.865], [9.297, 0.375, 20.659], [2.284, 5.624, 20.667], [8.905, 5.987, 16.252], [4.006, 1.4, 18.841], [4.109, 6.369, 18.908], [7.259, 10.486, 14.82], [0.542, 5.657, 22.627], [2.3, 9.617, 22.251], [0.37, 6.274, 14.254], [9.29, 2.902, 20.857], [5.021, 1.639, 13.384], [6.305, 10.346, 17.253], [8.556, 9.87, 18.521], [2.488, 10.036, 15.013], [6.321, 5.97, 16.787], [9.755, 0.638, 13.803], [9.326, 8.051, 17.517], [7.76, 9.745, 12.769], [8.661, 7.818, 13.944]]}, "structure_after_r2SCAN": {"cell_angstrom": [10.5, 10.5, 28.0], "elements": "Si O Si O O O O O O Si O O Si O O O Si O O O Si O O O Si O O O O O Si O Si Si Si Si Si Si O O O O O Si Si O O O Si O O Si O Si Si O O Si O Si O O O O Si O O O O O Si O O O O Hf O O O O Hf O O Hf O Hf Hf O O O O O Hf O Hf O Hf O Hf Hf Hf O Hf O Hf O Hf O Hf O O Hf O O Hf O Hf O O O O O O Hf Hf Hf Hf O O O O Hf O O O O O O O O O Hf O O La O La Ca O O O Ca O", "tags": "110101100111101110000000111110101111000111001001001010011001101110010001122221121222121211112112111212122211222112112211121112211222222211112212111111111", "positions_angstrom": [[2.378, 2.934, 16.056], [1.464, 3.818, 15.041], [9.562, 9.841, 6.605], [0.193, 8.179, 12.406], [8.583, 8.67, 5.997], [7.82, 4.211, 11.606], [9.047, 3.365, 14.667], [3.155, 3.699, 8.16], [9.185, 4.072, 5.9], [3.968, 5.93, 11.547], [1.422, 1.108, 12.174], [9.824, 10.281, 11.24], [7.635, 7.64, 9.789], [2.905, 9.26, 7.892], [4.113, 9.016, 10.019], [5.911, 3.666, 9.844], [2.682, 9.511, 9.479], [1.441, 1.63, 7.595], [7.373, 2.01, 6.079], [2.531, 6.176, 7.61], [7.741, 3.559, 6.531], [5.068, 5.57, 7.889], [2.299, 7.861, 5.669], [6.284, 1.317, 8.351], [10.317, 0.964, 12.317], [1.491, 2.828, 9.944], [7.185, 6.112, 10.034], [3.638, 2.27, 11.626], [9.728, 2.4, 11.872], [8.574, 0.166, 7.622], [10.115, 7.694, 13.86], [7.752, 3.458, 8.187], [5.101, 8.779, 11.258], [6.874, 2.554, 9.194], [5.79, 9.771, 15.5], [8.148, 2.648, 11.76], [7.122, 0.737, 7.094], [2.515, 6.272, 5.992], [0.587, 4.054, 7.615], [2.572, 0.55, 9.88], [7.325, 1.909, 12.942], [3.514, 5.721, 9.987], [2.121, 0.061, 5.691], [1.067, 1.28, 6.026], [6.559, 4.831, 10.802], [4.037, 5.784, 5.515], [10.129, 0.573, 5.692], [1.315, 8.785, 10.076], [3.575, 5.255, 8.444], [0.416, 9.106, 7.116], [5.338, 5.092, 11.785], [7.108, 8.424, 6.696], [3.838, 2.696, 15.367], [5.492, 5.781, 6.329], [1.964, 9.177, 6.566], [9.187, 7.978, 10.198], [4.525, 7.426, 11.891], [1.657, 3.068, 8.332], [7.347, 8.009, 8.255], [2.318, 1.772, 10.911], [6.691, 8.552, 10.761], [6.373, 9.893, 6.536], [5.354, 9.998, 12.255], [2.831, 5.504, 12.558], [10.429, 8.774, 10.923], [0.985, 2.749, 5.317], [1.237, 5.369, 5.444], [7.704, 1.874, 10.392], [6.233, 7.219, 6.063], [6.572, 4.59, 6.003], [0.334, 4.105, 6.014], [0.138, 8.608, 15.108], [0.065, 9.775, 18.312], [1.966, 8.051, 20.666], [0.203, 3.118, 22.482], [3.715, 6.937, 20.953], [5.46, 5.531, 20.467], [2.702, 7.964, 14.221], [5.935, 8.203, 15.24], [7.219, 0.311, 22.418], [8.207, 1.618, 14.983], [3.711, 3.122, 22.48], [0.209, 0.308, 22.424], [3.709, 1.686, 20.955], [2.207, 9.37, 17.111], [0.215, 6.934, 20.96], [8.87, 6.039, 18.129], [7.207, 3.12, 22.477], [7.654, 4.367, 18.416], [10.117, 4.308, 17.522], [1.38, 6.341, 16.518], [4.431, -0.027, 14.995], [8.957, 4.27, 22.055], [1.748, 1.457, 16.37], [5.725, 5.403, 18.441], [1.953, 0.274, 20.47], [0.541, 8.215, 17.078], [6.4, 2.322, 15.785], [8.998, 2.755, 18.278], [1.957, 4.269, 22.055], [5.324, 4.23, 15.628], [5.459, 2.802, 20.66], [7.141, 6.657, 14.998], [3.707, 5.561, 22.421], [0.205, 1.684, 20.953], [3.721, 8.369, 22.481], [2.377, 6.158, 14.393], [0.301, 6.726, 18.784], [5.46, 4.271, 22.049], [7.214, 8.37, 22.479], [5.465, 8.054, 20.658], [10.191, 4.664, 15.441], [3.79, 5.375, 15.467], [8.958, 5.53, 20.474], [2.017, 5.468, 18.238], [7.17, 1.676, 18.811], [8.968, 9.522, 22.05], [8.968, 8.052, 20.666], [5.149, 3.655, 17.688], [6.447, 5.044, 14.204], [2.412, 3.73, 17.488], [0.22, 8.367, 22.487], [7.168, 6.907, 18.892], [5.47, 1.641, 17.695], [1.751, 0.511, 18.188], [7.21, 1.686, 20.949], [5.468, 9.519, 22.05], [0.206, 1.859, 18.888], [8.881, 1.37, 16.847], [5.462, 0.277, 20.467], [7.206, 5.563, 22.427], [7.215, 6.937, 20.954], [3.712, 0.311, 22.423], [1.956, 2.798, 20.67], [8.963, 0.277, 20.463], [1.951, 5.526, 20.471], [8.682, 5.874, 16.056], [3.699, 1.302, 18.642], [3.768, 6.267, 18.703], [7.045, 10.424, 14.655], [0.209, 5.559, 22.432], [1.966, 9.52, 22.055], [0.18, 6.161, 14.076], [8.957, 2.804, 20.661], [4.94, 1.558, 13.322], [6.049, 10.245, 17.068], [8.223, 9.754, 18.349], [2.244, 9.934, 14.889], [6.117, 5.903, 16.606], [9.65, 0.553, 13.723], [9.0, 7.952, 17.298], [7.706, 9.72, 12.645], [8.486, 7.711, 13.749]]}, "run_times": ["melt and quench of 2 cells with the learned potential PET-MAD, 64 runs (153 atoms): 2,078 to 5,791 s each on 4 vCPUs (AMD EPYC, Intel Xeon).", "r²SCAN relaxation, 127 runs (153 atoms): 92 to 796 s each on 16 vCPUs (AMD EPYC, Intel Xeon).", "HSE06 single point, 4 runs (153 atoms): 467 to 1,190 s each on 16 vCPUs (AMD EPYC, Intel Xeon)."]}